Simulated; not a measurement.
{"formula": "MgFe5", "space_group": "F-43m", "property": "relaxed structure and formation energy", "method": {"name": "r²SCAN", "program": "dft", "known_error": "On magnetic metals in our tests, it missed measured formation enthalpies by 0.08 eV per atom and volumes by 2% on average. Its competing phases and elements may have used any of our builds. Put on one zero, their energies agreed within 0.13 meV per atom in nine of ten, but about one magnetic run in fifty ended in another state."}, "notes": ["A learned potential took the relaxation's first steps, and DFT finished it. No distortion of lower symmetry was looked for, except any that an order of spins or orbitals brings, so the crystal may be unstable against one.", "The hull is built from a list of measured and predicted phases of these elements, in the same method. Most of those were relaxed by a learned potential and then loosely by DFT, which in a few left the potential's cell as it was.", "In our tests the cohesive energies of 22 transition metals missed by 0.4 eV per atom on average, and a compound carries its elements' errors in proportion.", "The states at the Fermi level are averaged over about 0.1 eV.", "A label such as Fe1 counts that element's sites, in the structure's order.", "Our list of phases has no other structure of this formula, so none was compared.", "r²SCAN puts the magnetic metals Cr, Fe and Co too low in energy beside many of their compounds, so one that has been made can seem unstable, most of all where that element is among its competing phases. In our tests, the formation energies of CoSb, Co₂P, Zr₂Co, HfCo₂, FeGe, FeSi and Cr₃Si lay about 0.1 to 0.2 eV per atom above measured ones, but those of Pt's alloys with Cr or Fe (CrPt₃, FePt, FePt₃ and Fe₃Pt) lay about as far below.", "r²SCAN can give a metal moments that are too large, or that the real one lacks, and can choose the wrong order."], "values": {"formation_energy_eV_per_atom": 0.194, "energy_above_hull_meV_per_atom": 194, "cohesive_energy_eV_per_atom": 3.98, "band_gap_eV": 0.0, "states_at_fermi_level_per_eV_per_atom": 1.35, "unenhanced_sommerfeld_coefficient_mJ_per_K2_per_mol_of_atoms": 3.19, "density_g_per_cm3": 6.34, "volume_Å3_per_atom": 13.25, "magnetic_order": "ferromagnetic", "kind_of_order_is_decided_in_this_method": true, "net_moment_μB_per_formula_unit": 12.82, "dimensions_of_bonding": 3, "is_polar": false, "nearest_neighbours_Å": {"Fe–Fe": 2.39, "Mg–Fe": 2.83}, "neighbours": {"Mg": "16 Fe (12 at 2.83 and 4 at 2.96 Å)", "Fe1": "12 Fe at 2.83 Å and 4 Mg at 2.96 Å", "Fe2": "9 Fe (3 at 2.39, 3 at 2.43 and 3 at 2.83 Å) and 3 Mg at 2.83 Å [icosahedron]"}, "lowest_mixture_of_other_formulas": [{"formula": "Fe", "share_of_atoms": 0.833}, {"formula": "Mg", "share_of_atoms": 0.167}], "energy_above_that_mixture_meV_per_atom": 194}, "structure": {"cell": {"a": 6.825}, "sites": [["Mg", "4a", 0, 0, 0], ["Fe", "4c", 0.25, 0.25, 0.25], ["Fe", "16e", 0.624, 0.624, 0.624]], "relaxed_in": "r²SCAN", "before_relaxation": {"source": "a calculated one from the Alexandria database", "space_group": "F-43m", "cell": {"a": 6.702}, "sites": [["Mg", "4a", 0, 0, 0], ["Fe", "4c", 0.25, 0.25, 0.25], ["Fe", "16e", 0.6251, 0.6251, 0.6251]]}}, "notes_on_the_results": {"notes": ["The formation energy is relative to hcp Mg and ferromagnetic bcc Fe."]}, "run_times": {"relaxation_and_ground_state": ["The learned potential PET-OMat, first guess at the structure, which DFT may not use (6 atoms): 10 s on 4 vCPUs (AMD EPYC).", "r²SCAN single point, 11 runs: from 6 s (6 atoms, 8×8×8 k-mesh, spin-polarised, light settings) to 33 s (12 atoms, 256 k-points, spin-polarised, light settings) on 4 vCPUs, summing to 3.0 min.", "r²SCAN single point, 3 runs (12 atoms, spin-polarised): from 8 s (500 k-points) to 11 s (256 k-points, light settings) on 16 vCPUs (AMD EPYC), summing to 28 s.", "r²SCAN relaxation (6 atoms, 8×8×8 k-mesh, spin-polarised, 10 steps): 32 s on 4 vCPUs (Intel Xeon).", "r²SCAN relaxation, 3 runs (spin-polarised): from 6 s (6 atoms, 10×10×10 k-mesh, 5 steps) to 29 s (12 atoms, 256 k-points, 6 steps) on 16 vCPUs, summing to 46 s.", "r²SCAN single point with band energies (6 atoms, 10×10×10 k-mesh, bands at 108 k-points, spin-polarised): 46 s on 4 vCPUs (Intel Xeon).", "Together these used 38 vCPU-minutes."]}}